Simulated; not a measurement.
{"formula": "Ti6VGa", "space_group": "Amm2", "property": "altermagnetism and spin splitting", "method": {"name": "r²SCAN", "program": "dft", "known_error": "Its classing of a given order agreed with a second analysis for all 137 antiferromagnets in our tests, so it is as sure as the calculated order and structure."}, "notes": ["These values belong to the calculated collinear order, which may well not be the real one, and another order would have others.", "The remaining notes are on the crystal's structure and ground state.", "r²SCAN can give a metal moments that are too large, or that the real one lacks, and can choose the wrong order."], "caution": "The crystal's structure or ground state is in some doubt; see the notes after the results.", "structure": {"cell": {"a": 4.558, "b": 6.411, "c": 9.198}, "sites": [["Ti", "2a", 0, 0, 0], ["Ti", "2b", 0.5, 0, 0.253], ["Ti", "4d", 0, 0.2492, 0.7465], ["Ti", "4e", 0.5, 0.2378, 0.5072], ["V", "2a", 0, 0, 0.4921], ["Ga", "2b", 0.5, 0, 0.7642]], "relaxed_in": "r²SCAN", "starting_structure": "a calculated one from the Alexandria database"}, "values": {"is_altermagnet": false, "largest_spin_moment_within_a_sphere_μB": 2.09}, "ground_state": {"method": "r²SCAN", "program": "dft", "energy_above_hull_meV_per_atom": 45, "magnetic_order": "antiferromagnetic"}, "notes_on_the_results": {"notes": ["In the calculated order, spins are opposed in all of the Ti2–V pairs at 3.17 Å and in all of the Ti1–V pairs at 3.21 Å. An element's sites are numbered as they come in the structure. The real crystal's pattern can be another.", "It isn't an altermagnet, since a translation takes one spin's atoms to the other's, which makes the two spins' bands the same at every k-point. None of the orders that were searched is one.", "The remaining notes are on the crystal's structure and ground state.", "The crystal's relaxation began in space group P-6m2 with 8 atoms in the primitive cell, and didn't keep that symmetry.", "Against the structure on which the magnetic orders were first compared, the lowest one's relaxation strains the crystal by up to 10.3% and shifts atoms by up to 0.44 Å."]}}